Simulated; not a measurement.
{"formula": "BaCuS3", "space_group": "P2_1", "property": "phonon spectrum", "method": {"name": "harmonic phonons by finite displacements in r²SCAN+rVV10", "program": "The DFT code for the forces and phonopy 4.13 for the interpolation, with our own scripts for the force constants and sums", "known_error": "In our tests on crystals that r²SCAN makes metals without moments, the entropy at 298 K was typically 2% from the measured one and at worst 13% too low (13 crystals), the highest optical frequency at Γ, without any longitudinal shift, typically 4% and at worst 14% (14), and the zone's boundary wasn't tested."}, "notes": ["The force constants are from frozen waves at 8 distinct wavevectors, on a superlattice that is at least 9 Å across.", "The electrons are smeared by 0.15 eV, which weakens any anomaly that comes from the Fermi surface.", "On a superlattice under 10 Å across the displacements may be off by 5% or more, since it has few of the long waves on which they rest.", "The sums over the modes are given whether or not the crystal survives to each temperature, and leave out anharmonicity, thermal expansion and the electrons' part.", "The k-points can move a metal's low modes far: in our tests a denser mesh raised one by half in one metal, and made a large imaginary one real in another.", "An instability that the Fermi surface causes between the calculated wavevectors could be missed, as could a weak one to a uniform strain.", "The Debye temperature is that of a Debye spectrum with the same mean frequency, and can lie far from the usual one, which rests on the sound waves.", "The dispersion's lines are in the reciprocal axes of the conventional cell, and run from Γ up to the wave that doubles the primitive cell. A point with * is interpolated, which is least sure for the lowest branches, and can make a real mode imaginary. On a superlattice under 10 Å across, a low mode with * can be off by half or more, as one was in our test of HfVGe.", "Wavevectors q are in the reciprocal axes of the conventional cell."], "structure": {"cell": {"a": 4.926, "b": 6.29, "c": 7.888, "beta": 100.91}, "sites": [["Ba", "2a", 0.2556, 0, 0.2573], ["Cu", "2a", 0.4536, -0.0016, 0.845], ["S", "2a", 0.0984, 0.8928, 0.6399], ["S", "2a", 0.3008, 0.5041, 0.3764], ["S", "2a", 0.2991, 0.3035, 0.9419]], "relaxed_in": "r²SCAN+rVV10", "starting_structure": "a calculated one from the Alexandria database"}, "values": {"has_imaginary_modes": false, "highest_frequency_cm-1": 484, "optical_frequencies_at_gamma_cm-1": [54, 61, 73, 82, 86, 89, 92, 128, 133, 142, 155, 163, 165, 167, 175, 180, 190, 236, 243, 245, 256, 262, 278, 323, 324, 474, 484], "frequencies_at_zone_boundary_cm-1": {"q = (0, 0, 1/2)": [34, 35, 46, 51, 66, 67, 78, 81, 84, 92, 114, 130, 146, 148, 163, 167, 174, 174, 177, 188, 231, 241, 246, 261, 261, 279, 324, 324, 476, 482], "q = (0, 1/2, 0)": [39, 39, 54, 54, 75, 75, 81, 81, 89, 89, 120, 120, 145, 145, 164, 164, 174, 174, 184, 184, 238, 238, 256, 256, 264, 264, 324, 324, 479, 479], "q = (1/2, 0, 1/2)": [41, 45, 54, 63, 76, 84, 86, 93, 99, 108, 121, 126, 143, 144, 152, 162, 174, 176, 196, 198, 210, 214, 244, 278, 283, 285, 323, 323, 467, 469], "q = (1/2, 0, 0)": [41, 51, 57, 72, 74, 75, 87, 89, 103, 112, 115, 126, 140, 145, 156, 160, 176, 177, 192, 201, 211, 216, 245, 277, 283, 283, 323, 324, 466, 470], "q = (0, 1/2, 1/2)": [41, 41, 61, 61, 70, 70, 76, 76, 95, 95, 117, 117, 144, 144, 167, 167, 174, 174, 185, 185, 241, 241, 252, 252, 265, 265, 325, 325, 478, 478], "q = (1/2, 1/2, 0)": [57, 57, 64, 64, 76, 76, 93, 93, 105, 105, 124, 124, 139, 139, 161, 161, 180, 180, 197, 197, 212, 212, 261, 261, 283, 283, 325, 325, 468, 468], "q = (1/2, 1/2, 1/2)": [63, 63, 66, 66, 78, 78, 88, 88, 106, 106, 120, 120, 141, 141, 162, 162, 178, 178, 198, 198, 213, 213, 260, 260, 284, 284, 325, 325, 468, 468]}, "dispersion_cm-1": {"(ζ, 0, 0)": {"ζ = 0": [0, 0, 0, 54, 61, 73, 82, 86, 89, 92, 128, 133, 142, 155, 163, 165, 167, 175, 180, 190, 236, 243, 245, 256, 262, 278, 323, 324, 474, 484], "ζ = 1/4*": [26, 32, 58, 61, 68, 82, 87, 88, 90, 103, 118, 132, 140, 152, 157, 163, 174, 180, 185, 190, 221, 226, 245, 271, 274, 278, 323, 324, 470, 478], "ζ = 1/2": [41, 51, 57, 72, 74, 75, 87, 89, 103, 112, 115, 126, 140, 145, 156, 160, 176, 177, 192, 201, 211, 216, 245, 277, 283, 283, 323, 324, 466, 470]}, "(0, ζ, 0)": {"ζ = 0": [0, 0, 0, 54, 61, 73, 82, 86, 89, 92, 128, 133, 142, 155, 163, 165, 167, 175, 180, 190, 236, 243, 245, 256, 262, 278, 323, 324, 474, 484], "ζ = 1/4*": [20, 28, 49, 54, 66, 71, 80, 81, 87, 93, 124, 129, 141, 152, 163, 165, 169, 176, 180, 189, 237, 241, 248, 258, 262, 272, 324, 324, 476, 483], "ζ = 1/2": [39, 39, 54, 54, 75, 75, 81, 81, 89, 89, 120, 120, 145, 145, 164, 164, 174, 174, 184, 184, 238, 238, 256, 256, 264, 264, 324, 324, 479, 479]}, "(0, 0, ζ)": {"ζ = 0": [0, 0, 0, 54, 61, 73, 82, 86, 89, 92, 128, 133, 142, 155, 163, 165, 167, 175, 180, 190, 236, 243, 245, 256, 262, 278, 323, 324, 474, 484], "ζ = 1/4*": [19, 22, 41, 54, 59, 67, 77, 83, 90, 94, 121, 132, 143, 153, 162, 167, 170, 175, 178, 189, 233, 242, 246, 259, 262, 279, 323, 324, 475, 484], "ζ = 1/2": [34, 35, 46, 51, 66, 67, 78, 81, 84, 92, 114, 130, 146, 148, 163, 167, 174, 174, 177, 188, 231, 241, 246, 261, 261, 279, 324, 324, 476, 482]}}, "density_of_states": {"bin_width_cm-1": 25, "percent_of_modes": [1, 5, 12, 13, 7, 8, 10, 11, 4, 5, 7, 4, 7, 0, 0, 0, 0, 0, 4, 3]}, "mean_frequency_cm-1": 181, "mean_frequency_by_element_cm-1": {"Ba": 82, "Cu": 145, "S": 225}, "debye_temperature_of_the_mean_frequency_K": 346, "widest_gap_cm-1": 141, "branch_groups": [{"branches": 20, "range_cm-1": [0, 201], "kinetic_energy_percent": {"S": 48, "Ba": 30, "Cu": 23}}, {"branches": 6, "range_cm-1": [210, 285], "kinetic_energy_percent": {"S": 81, "Cu": 18}}, {"branches": 2, "range_cm-1": [323, 325], "kinetic_energy_percent": {"S": 81, "Cu": 19}}, {"branches": 2, "range_cm-1": [466, 484], "kinetic_energy_percent": {"S": 100}}], "zero_point_energy_meV_per_atom": 33.6, "vibrational_free_energy_meV_per_atom": {"50 K": 33, "100 K": 28, "200 K": 8, "298 K": -23, "600 K": -160, "1000 K": -400}, "vibrational_entropy_J_per_K_mol_atoms": {"50 K": 4.7, "100 K": 12.8, "200 K": 25.6, "298 K": 34.5, "600 K": 51.2, "1000 K": 63.7}, "isochoric_heat_capacity_J_per_K_mol_atoms": {"50 K": 8.0, "100 K": 15.3, "200 K": 21.1, "298 K": 23.0, "600 K": 24.4, "1000 K": 24.8}, "isochoric_specific_heat_at_298_K_J_per_g_K": 0.387, "mean_on_site_force_constant_N_per_m": {"Ba": 66, "Cu": 105, "S": 120}, "rms_displacement_along_one_axis_at_298_K_Å": {"Ba": 0.122, "Cu": 0.125, "S": 0.122}, "rms_displacement_along_one_axis_at_0_K_Å": {"Ba": 0.043, "Cu": 0.051, "S": 0.057}, "rms_displacement_by_axis_at_298_K_Å": {"Ba": {"a": 0.125, "b": 0.117, "c": 0.122}, "Cu": {"a": 0.124, "b": 0.127, "c": 0.125}, "S": {"a": 0.113, "b": 0.127, "c": 0.123}}}, "ground_state": {"method": "r²SCAN+rVV10", "program": "dft", "energy_above_hull_meV_per_atom": 64, "magnetic_order": "none"}, "notes_on_the_results": {"notes": ["The zone's boundary is listed only where a wave doubles the cell. The softest mode there has 45% of its kinetic energy on Ba, 30% on Cu and 25% on S, and moves the atoms mostly along b. Cu moves furthest."]}, "run_times": {"this_property": ["r²SCAN+rVV10 single point, 136 runs: from 13 s (10 atoms, 288 k-points) to 65 s (20 atoms, 144 k-points) on 16 vCPUs, summing to 73 min.", "phonopy, phonon spectrum and thermal properties from given force constants (10 atoms): 2 s on 4 vCPUs (AMD EPYC).", "phonopy, phonon density of states from given force constants (10 atoms): 2 s on 4 vCPUs (AMD EPYC).", "phonopy, phonon dispersion from given force constants (10 atoms): 1 s on 4 vCPUs (AMD EPYC).", "Together these used 19 vCPU-hours."]}}